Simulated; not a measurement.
{"formula": "KNaZn2P2", "space_group": "P-3m1", "property": "refractive index and optical absorption", "method": {"name": "r²SCAN by independent particles, moved to HSE06's gap, without excitons, local fields, phonons or spin–orbit coupling", "program": "dft", "known_error": "In our tests on 54 crystals with direct gaps over 1.2 eV, it missed the refractive index measured below the gap by 3% on average, while Abbe numbers were about a quarter too high, and absorption near the edge was often only half the measured."}, "notes": ["The onsets share the error of HSE06's gap. In our tests on 150 semiconductors to which it gave 1 to 4 eV, HSE06 missed the measured gap by 0.3 eV on average, and was up to about 1 eV too narrow in ionic ones.", "The remaining notes are on the crystal's structure and ground state.", "The gap in r²SCAN is typically 20 to 30% too narrow, by our tests."], "caution": "Some of these results are doubtful; see the notes after them.", "values": {"refractive_index_at_long_wavelengths": 2.68, "electronic_permittivity": 7.21, "refractive_index_at_589_nm": 3.09, "refractive_index_at_589_nm_by_polarisation": {"across c": 3.33, "along c": 2.52}, "birefringence_at_long_wavelengths": 0.558, "birefringence_at_589_nm": 0.812, "abbe_number": null, "onset_of_direct_absorption_at_1_per_μm_eV": 1.85, "onset_above_band_gap_eV": 0.05, "onset_of_direct_absorption_at_10_per_μm_eV": 2.74, "direct_absorption_at_589_nm_per_μm": 2.4, "efficiency_of_an_ideal_solar_cell_0.5_μm_thick_by_direct_absorption_percent": 24.2}, "structure": {"cell": {"a": 4.035, "c": 9.334}, "sites": [["K", "1a", 0, 0, 0], ["Na", "1b", 0, 0, 0.5], ["Zn", "2d", "1/3", "2/3", 0.2763], ["P", "2d", "1/3", "2/3", 0.7293]], "relaxed_in": "r²SCAN", "starting_structure": "a calculated one from the Open Quantum Materials Database"}, "ground_state": {"method": "r²SCAN", "program": "dft", "energy_above_hull_meV_per_atom": 0, "magnetic_order": "none"}, "notes_on_the_results": {"notes": ["Every transition is moved up by 0.31 eV, which makes the least direct gap 1.79 eV, as in HSE06. That is also its band gap.", "The transition across r²SCAN's least direct gap, at Γ, is allowed: its Kane energy 2|p|²/m is 5.63 eV, as a mean over polarisations (8.4 across c and 0.00 along c). That is summed over the 2 transitions within about 0.03 eV of the lowest.", "Some polarisation reaches 1 per μm at 1.82 eV, and at 2.76 eV all of them do, a spread of 0.93 eV. By axis, it is first reached at 1.82 eV across c and 2.76 eV along c.", "Up to 9 eV, the mean ε₂, smoothed by 0.1 eV, has peaks of 9.7 at 3.4 eV, 14 at 4.8 eV and 5.1 at 7.1 eV.", "Light of 589 nm lies above the direct gap, so the index there is the real part of a complex one, which we haven't tested and which can change fast with the wavelength. The mean index rises by 0.3458 from 656 to 486 nm, for an Abbe number of 6.0, which doesn't count, since the crystal absorbs at or near those wavelengths.", "Sunlight (AM1.5G) offers 19.8 mA/cm² above the band gap of 1.79 eV, of which a film 500 nm thick on a mirror, with no reflection at its front, absorbs 17.6. With only the radiative loss of a perfect absorber with that gap, a film's efficiency would be 24.2%."]}, "run_times": {"this_property": ["HSE06 single point with band energies (6 atoms, 144 k-points, bands at 3 k-points): 14 s on 16 vCPUs (Intel Xeon).", "r²SCAN single point with independent-particle optics (6 atoms, 144 k-points, 52 bands, k·p interpolation between the k-points): 19 s on 4 vCPUs (Intel Xeon).", "r²SCAN single point with independent-particle optics (6 atoms, 144 k-points, 1 k-point for the optics, 10 empty bands): 7 s on 4 vCPUs (Intel Xeon).", "Together these used 5.5 vCPU-minutes."]}}